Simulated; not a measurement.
{"material": "amorphous Sc₂O₃ on monolayer MoS₂", "family": "amorphous insulators on monolayer channels", "design": {"channel": "MoS2", "host": "Sc", "guest": null, "share": 0.2, "nitrogen": 0}, "what": "one periodic stack of amorphous Sc₂O₃ and monolayer MoS₂, with two interfaces", "formula": "Mo12Sc46H8O73S24", "method": "A stack is periodic, with one perfect trigonal prismatic sheet of 12 formula units between the two faces of a film of the insulator. The film was melted and quenched alone by the learned potential PET-MAD, with every mass set to 25 u, and four hydrogens on each face, which extra anions balance (two H₂O in an oxide). Restraints kept it within 21 Å, the anions apart, and each hydrogen on an anion near its face. That potential, with D3's dispersion, laid the sheet on the film and set the stack's height. Then r²SCAN+rVV10 relaxed its atoms for up to about eight steps at Γ, and r²SCAN at one other k-point lined up the sheet and the film's middle by the potentials at their atoms. The insulator's edges are medians over 6 cells of the glass alone, which PET-MAD quenched and r²SCAN relaxed. They are from PBE0 with 1/ε∞ of exact exchange, in one snapshot of PET-MAD's zero-point and 300 K vibrations. The sheet is cut from the 2H crystal, as r²SCAN+rVV10 relaxes that. Its edges are the free sheet's in HSE06, each moved as spin–orbit coupling moves r²SCAN's. The code is our DFT code, but for the crystal, the spin–orbit shifts and the glass's ε∞, which are VASP's.", "check_against_measurements": {"summary": "This method failed its check, against 20 barriers for holes by photoemission on MoS₂ and WS₂ of one or more layers. A change of insulator was 1.31 eV off (root mean square), where 0.5 was allowed and predicting no change gives 1.28. The values were 1.0 eV off, and the worst, one each of TiO₂ and ZnO, 2.5 eV. Three changes of channel on silica were 0.95 eV off, against 0.57. Six conduction edges by internal photoemission were from 0.4 eV too low to 1.4 eV too high. These figures are from before hydrogen was tethered to the anions in the melt. The channel's gap, which the barrier for electrons subtracts, is unchecked, as are the density, the permittivity and the bonds.", "properties": {}}, "caveats": ["The barriers rest on the dipoles of the film's faces, which the potential and the assumed amount of hydrogen set, and the standard errors leave that out. The potential feels no long-range field, and nothing keeps a film unpolarised. So a stack's barriers are for the film's middle, between faces whose own can differ by 2 eV. An insulator that is grown on a sheet may meet it quite differently, and its screening of the sheet's gap isn't included.", "A stack has a gap if r²SCAN gives it over 0.3 eV at its one k-point. The others are averaged in, and the mean is unsound if they are the majority.", "By our own rule, a cell is partly crystallised if its cations' strongest Bragg peak is over half a perfect crystal's. Glassy ones have 0.15 to 0.4 of it, and some lie between.", "The hybrid's gaps of these glasses can miss those of real films by about 2 eV either way. Silica's is 9.9 eV against a measured 8.9 (Afanas'ev and Stesmans, 2000).", "The quick quench leaves defects in some films, such as molecules of water, or silicon with under four anions."], "this_stack": {"electron_barrier_ev": 3.161, "hole_barrier_ev": 0.528, "r2scan_gap_at_one_k_point_ev": 1.662}, "mean_of_all_stacks": {"electron_barrier_ev": 2.742, "hole_barrier_ev": 0.947, "percent_with_a_gap": 100.0}, "partly_crystallised": false, "strongest_bragg_peak_of_the_cations": 0.338, "closest_pair_across_without_hydrogen": {"atoms": "S–O", "angstrom": 2.84}, "hydrogens_on_no_anion": 0, "oxygens_with_two_or_more_hydrogens": 0, "quench_ps": 14.4, "structure_from_learned_potential": {"lattice_angstrom": [[11.0, 0.0, 0.0], [-5.5, 9.526, 0.0], [0.0, 0.0, 23.623]], "sites_fractional": [["Mo", 0.1539, 0.666, 0.0555], ["S", 0.8198, 0.3303, 0.9887], ["S", 0.8176, 0.334, 0.1209], ["Mo", 0.3186, 0.9985, 0.0554], ["S", 0.9865, 0.6675, 0.9898], ["S", 0.9816, 0.6637, 0.1182], ["Mo", 0.1547, 0.1658, 0.0571], ["S", 0.8199, 0.835, 0.9884], ["S", 0.8171, 0.8309, 0.1206], ["Mo", 0.3188, 0.4987, 0.0555], ["S", 0.99, 0.1673, 0.9929], ["S", 0.9859, 0.1662, 0.1225], ["Mo", 0.4852, 0.8328, 0.0549], ["S", 0.1521, 0.4989, 0.9902], ["S", 0.1534, 0.5006, 0.1221], ["Mo", 0.4851, 0.3318, 0.0544], ["S", 0.1529, 0.0008, 0.9898], ["S", 0.1514, 0.9962, 0.1217], ["Mo", 0.6524, 0.667, 0.0534], ["S", 0.3175, 0.3314, 0.9897], ["S", 0.3216, 0.3341, 0.1218], ["Mo", 0.8187, 0.9987, 0.056], ["S", 0.4837, 0.6655, 0.9888], ["S", 0.4867, 0.6668, 0.1198], ["Mo", 0.6522, 0.1658, 0.055], ["S", 0.3186, 0.8325, 0.9892], ["S", 0.3195, 0.8329, 0.1213], ["Mo", 0.8164, 0.4968, 0.0531], ["S", 0.485, 0.1644, 0.9888], ["S", 0.4858, 0.1663, 0.1208], ["Mo", 0.9845, 0.8343, 0.0547], ["S", 0.6509, 0.4985, 0.9875], ["S", 0.6531, 0.5015, 0.1184], ["Mo", 0.9861, 0.3337, 0.0565], ["S", 0.6533, 0.9997, 0.9895], ["S", 0.6512, 0.9994, 0.121], ["O", 0.6745, 0.436, 0.4132], ["Sc", 0.7549, 0.1379, 0.8182], ["Sc", 0.9171, 0.4494, 0.6061], ["O", 0.6876, 0.9175, 0.7954], ["O", 0.3231, 0.9185, 0.7592], ["O", 0.7704, 0.5075, 0.6391], ["O", 0.9163, 0.1658, 0.768], ["O", 0.4356, 0.447, 0.7847], ["O", 0.9939, 0.0641, 0.5664], ["O", 0.0536, 0.6468, 0.6476], ["Sc", 0.7591, 0.5495, 0.4896], ["O", 0.3118, 0.6957, 0.8221], ["Sc", 0.9998, 0.2523, 0.5448], ["O", 0.226, 0.0961, 0.261], ["O", 0.8828, 0.785, 0.2525], ["Sc", 0.3314, 0.2714, 0.7278], ["Sc", 0.5188, 0.2029, 0.4134], ["O", 0.5788, 0.6952, 0.2565], ["O", 0.8479, 0.3197, 0.6779], ["Sc", 0.5772, 0.5797, 0.7343], ["Sc", 0.0247, 0.2929, 0.6978], ["Sc", 0.9658, 0.8844, 0.5163], ["O", 0.7457, 0.9999, 0.2658], ["O", 0.4564, 0.6118, 0.5925], ["Sc", 0.3479, 0.8938, 0.3718], ["Sc", 0.6641, 0.8206, 0.4376], ["O", 0.8273, 0.2449, 0.5667], ["Sc", 0.0845, 0.8846, 0.2775], ["O", 0.258, 0.0562, 0.6856], ["Sc", 0.1462, 0.0615, 0.6203], ["Sc", 0.6893, 0.3502, 0.7078], ["Sc", 0.2843, 0.5011, 0.7932], ["O", 0.987, 0.9301, 0.3479], ["Sc", 0.8193, 0.9083, 0.6157], ["O", 0.0668, 0.5346, 0.401], ["O", 0.6276, 0.216, 0.3341], ["Sc", 0.2082, 0.7855, 0.591], ["Sc", 0.0724, 0.1755, 0.8213], ["O", 0.1329, 0.2396, 0.3574], ["Sc", 0.4346, 0.9424, 0.4975], ["O", 0.6117, 0.6271, 0.4744], ["O", 0.9574, 0.7354, 0.4573], ["Sc", 0.5101, 0.7804, 0.6538], ["Sc", 0.6805, 0.4105, 0.322], ["O", 0.6281, 0.7012, 0.3622], ["Sc", 0.7233, 0.1217, 0.6351], ["O", 0.0372, 0.7264, 0.7512], ["Sc", 0.9009, 0.6861, 0.6824], ["Sc", 0.2948, 0.2195, 0.3365], ["O", 0.6071, 0.4276, 0.5457], ["O", 0.5159, 0.8196, 0.4856], ["O", 0.0931, 0.4988, 0.7496], ["O", 0.1072, 0.8887, 0.5725], ["O", 0.4797, 0.4386, 0.6695], ["O", 0.9744, 0.9017, 0.6805], ["O", 0.1444, 0.796, 0.3415], ["Sc", 0.1216, 0.9422, 0.7518], ["Sc", 0.4224, 0.0194, 0.6774], ["O", 0.5821, 0.1993, 0.6398], ["O", 0.803, 0.7397, 0.5678], ["Sc", 0.632, 0.5686, 0.6037], ["Sc", 0.1637, 0.4217, 0.3921], ["O", 0.4766, 0.3972, 0.3287], ["Sc", 0.6445, 0.0407, 0.3342], ["O", 0.7724, 0.9884, 0.3718], ["Sc", 0.4187, 0.1005, 0.8067], ["O", 0.1834, 0.2441, 0.6617], ["O", 0.9801, 0.9688, 0.7938], ["Sc", 0.1919, 0.6947, 0.7215], ["Sc", 0.0839, 0.6011, 0.3125], ["Sc", 0.4371, 0.6534, 0.3207], ["O", 0.7699, 0.3202, 0.7887], ["O", 0.0481, 0.2561, 0.4592], ["O", 0.2503, 0.8476, 0.4482], ["O", 0.113, 0.0395, 0.4577], ["O", 0.3289, 0.7939, 0.6577], ["O", 0.4364, 0.6725, 0.7331], ["O", 0.5451, 0.037, 0.8356], ["O", 0.6649, 0.4803, 0.2427], ["O", 0.4951, 0.2167, 0.7407], ["O", 0.384, 0.2927, 0.4311], ["O", 0.6529, 0.9246, 0.6], ["Sc", 0.3948, 0.6196, 0.5093], ["Sc", 0.8403, 0.9642, 0.7406], ["O", 0.322, 0.0643, 0.3694], ["O", 0.3908, 0.9822, 0.5792], ["O", 0.1766, 0.3105, 0.7574], ["O", 0.2525, 0.4073, 0.5262], ["Sc", 0.9274, 0.5167, 0.7912], ["O", 0.1877, 0.3756, 0.8633], ["Sc", 0.4948, 0.2181, 0.567], ["O", 0.5183, 0.1554, 0.4932], ["Sc", 0.2934, 0.4029, 0.6089], ["O", 0.5748, 0.9743, 0.7021], ["O", 0.2482, 0.1252, 0.8012], ["O", 0.8451, 0.9373, 0.4696], ["Sc", 0.7748, 0.845, 0.3055], ["O", 0.6905, 0.7458, 0.6753], ["O", 0.8799, 0.4989, 0.2944], ["O", 0.0888, 0.394, 0.6138], ["Sc", 0.8764, 0.6106, 0.2266], ["O", 0.4638, 0.8458, 0.3208], ["O", 0.9213, 0.5263, 0.5247], ["O", 0.7576, 0.5527, 0.7455], ["O", 0.2438, 0.6801, 0.5288], ["Sc", 0.1006, 0.8919, 0.4066], ["O", 0.8746, 0.0835, 0.6661], ["Sc", 0.5199, 0.4978, 0.4078], ["O", 0.3085, 0.2166, 0.5683], ["O", 0.5307, 0.0174, 0.4101], ["O", 0.0832, 0.7162, 0.2406], ["Sc", 0.4918, 0.8648, 0.7822], ["O", 0.2262, 0.5362, 0.3131], ["O", 0.9002, 0.1561, 0.8751], ["O", 0.363, 0.5542, 0.4141], ["Sc", 0.9693, 0.0793, 0.4082], ["Sc", 0.2395, 0.2346, 0.4888], ["Sc", 0.0822, 0.6385, 0.4716], ["O", 0.015, 0.5725, 0.8643], ["H", 0.5986, 0.5137, 0.2413], ["H", 0.2402, 0.1376, 0.2241], ["H", 0.5667, 0.7176, 0.2183], ["H", 0.7205, 0.9927, 0.2264], ["H", 0.2419, 0.6914, 0.8482], ["H", 0.1402, 0.3991, 0.8918], ["H", 0.8763, 0.1138, 0.9119], ["H", 0.991, 0.5999, 0.8993]]}, "structure_after_r2scan": {"lattice_angstrom": [[11.0, 0.0, 0.0], [-5.5, 9.526, 0.0], [0.0, 0.0, 23.623]], "sites_fractional": [["Mo", 0.1485, 0.7185, 0.0532], ["S", 0.8145, 0.3842, 0.9875], ["S", 0.8144, 0.3874, 0.1202], ["Mo", 0.314, 0.0514, 0.053], ["S", 0.981, 0.7187, 0.9869], ["S", 0.9796, 0.7187, 0.1176], ["Mo", 0.1481, 0.22, 0.0539], ["S", 0.8144, 0.8875, 0.9864], ["S", 0.8137, 0.8857, 0.1188], ["Mo", 0.3146, 0.5519, 0.0538], ["S", 0.983, 0.2224, 0.9884], ["S", 0.9812, 0.2192, 0.1204], ["Mo", 0.4809, 0.8859, 0.0529], ["S", 0.1485, 0.5513, 0.9877], ["S", 0.1493, 0.5537, 0.1203], ["Mo", 0.4808, 0.3852, 0.0534], ["S", 0.1477, 0.0538, 0.9869], ["S", 0.1467, 0.0509, 0.1189], ["Mo", 0.6478, 0.7198, 0.0521], ["S", 0.3146, 0.3855, 0.9875], ["S", 0.3153, 0.3856, 0.1202], ["Mo", 0.8151, 0.0538, 0.0533], ["S", 0.4795, 0.7185, 0.9867], ["S", 0.4824, 0.72, 0.1189], ["Mo", 0.6474, 0.2189, 0.054], ["S", 0.3142, 0.8851, 0.9866], ["S", 0.3143, 0.8852, 0.1194], ["Mo", 0.8127, 0.5515, 0.0523], ["S", 0.4814, 0.2184, 0.9872], ["S", 0.4798, 0.218, 0.1197], ["Mo", 0.9799, 0.8862, 0.0524], ["S", 0.6462, 0.5512, 0.9862], ["S", 0.6474, 0.5546, 0.1182], ["Mo", 0.9821, 0.3869, 0.0545], ["S", 0.6484, 0.0536, 0.9872], ["S", 0.6474, 0.0517, 0.1196], ["O", 0.6716, 0.4233, 0.4134], ["Sc", 0.7629, 0.1222, 0.8206], ["Sc", 0.9205, 0.4342, 0.6068], ["O", 0.6943, 0.9028, 0.7984], ["O", 0.3269, 0.8986, 0.7611], ["O", 0.7748, 0.4917, 0.6405], ["O", 0.9216, 0.1501, 0.7691], ["O", 0.4399, 0.4332, 0.7875], ["O", 0.9972, 0.0484, 0.5673], ["O", 0.0587, 0.6325, 0.6484], ["Sc", 0.7607, 0.5363, 0.4907], ["O", 0.3354, 0.6814, 0.8328], ["Sc", 0.0019, 0.2355, 0.5453], ["O", 0.2191, 0.0815, 0.2611], ["O", 0.8791, 0.7721, 0.2513], ["Sc", 0.337, 0.258, 0.7286], ["Sc", 0.5172, 0.1908, 0.4132], ["O", 0.576, 0.681, 0.2567], ["O", 0.8549, 0.306, 0.6795], ["Sc", 0.582, 0.5646, 0.7369], ["Sc", 0.0295, 0.2755, 0.6987], ["Sc", 0.9686, 0.8713, 0.5168], ["O", 0.7446, 0.9877, 0.2662], ["O", 0.4598, 0.5961, 0.5947], ["Sc", 0.3469, 0.8821, 0.3704], ["Sc", 0.6656, 0.8093, 0.4381], ["O", 0.8304, 0.2295, 0.5682], ["Sc", 0.08, 0.8707, 0.2781], ["O", 0.2635, 0.0406, 0.6866], ["Sc", 0.1505, 0.0466, 0.6213], ["Sc", 0.6939, 0.334, 0.7094], ["Sc", 0.2876, 0.4875, 0.7952], ["O", 0.9828, 0.9135, 0.3482], ["Sc", 0.8238, 0.8922, 0.6168], ["O", 0.0661, 0.5218, 0.4013], ["O", 0.6268, 0.2048, 0.334], ["Sc", 0.2136, 0.7734, 0.5917], ["Sc", 0.0782, 0.157, 0.8212], ["O", 0.1299, 0.226, 0.3567], ["Sc", 0.4304, 0.9265, 0.4967], ["O", 0.6035, 0.6126, 0.4763], ["O", 0.9568, 0.7204, 0.4581], ["Sc", 0.5141, 0.7643, 0.6559], ["Sc", 0.6753, 0.3976, 0.3209], ["O", 0.6297, 0.6868, 0.3631], ["Sc", 0.7281, 0.106, 0.6368], ["O", 0.0406, 0.7107, 0.7521], ["Sc", 0.9043, 0.6705, 0.6835], ["Sc", 0.2944, 0.2094, 0.3369], ["O", 0.6099, 0.413, 0.5469], ["O", 0.5171, 0.8087, 0.4854], ["O", 0.1031, 0.4895, 0.7532], ["O", 0.1109, 0.8745, 0.5721], ["O", 0.4866, 0.4242, 0.6724], ["O", 0.9796, 0.8865, 0.6805], ["O", 0.1436, 0.7832, 0.3401], ["Sc", 0.1258, 0.9261, 0.752], ["Sc", 0.4284, 0.0043, 0.6784], ["O", 0.5879, 0.1844, 0.6416], ["O", 0.804, 0.7225, 0.5677], ["Sc", 0.6352, 0.5522, 0.6055], ["Sc", 0.1628, 0.4082, 0.3925], ["O", 0.4758, 0.3891, 0.3271], ["Sc", 0.6436, 0.0286, 0.3355], ["O", 0.7711, 0.974, 0.3725], ["Sc", 0.4213, 0.082, 0.8073], ["O", 0.1895, 0.2293, 0.6628], ["O", 0.9824, 0.9502, 0.7937], ["Sc", 0.1941, 0.6799, 0.72], ["Sc", 0.0801, 0.5866, 0.3131], ["Sc", 0.4338, 0.637, 0.322], ["O", 0.7798, 0.3053, 0.7908], ["O", 0.0513, 0.242, 0.4601], ["O", 0.2483, 0.833, 0.4464], ["O", 0.1143, 0.0256, 0.4573], ["O", 0.3358, 0.7814, 0.6579], ["O", 0.4387, 0.6576, 0.7352], ["O", 0.5526, 0.0244, 0.8365], ["O", 0.6603, 0.4595, 0.2377], ["O", 0.4998, 0.2006, 0.7425], ["O", 0.3804, 0.2794, 0.4278], ["O", 0.6572, 0.9086, 0.6024], ["Sc", 0.4047, 0.6078, 0.5101], ["Sc", 0.8422, 0.9472, 0.741], ["O", 0.3206, 0.0515, 0.3678], ["O", 0.3951, 0.9707, 0.5807], ["O", 0.1826, 0.2964, 0.7585], ["O", 0.2599, 0.3956, 0.5254], ["Sc", 0.9324, 0.5026, 0.7927], ["O", 0.1729, 0.3571, 0.864], ["Sc", 0.4967, 0.2019, 0.5685], ["O", 0.5066, 0.1391, 0.4928], ["Sc", 0.2961, 0.387, 0.6084], ["O", 0.5815, 0.9597, 0.7044], ["O", 0.2513, 0.1088, 0.8024], ["O", 0.847, 0.924, 0.4704], ["Sc", 0.7716, 0.8308, 0.3064], ["O", 0.6967, 0.7317, 0.6779], ["O", 0.8757, 0.4914, 0.2952], ["O", 0.0933, 0.3774, 0.6138], ["Sc", 0.8731, 0.598, 0.2261], ["O", 0.4659, 0.8321, 0.3221], ["O", 0.9221, 0.5113, 0.5255], ["O", 0.7628, 0.5358, 0.7473], ["O", 0.2493, 0.6727, 0.5284], ["Sc", 0.0992, 0.8762, 0.4066], ["O", 0.8815, 0.0692, 0.667], ["Sc", 0.5199, 0.4865, 0.4077], ["O", 0.3111, 0.203, 0.5691], ["O", 0.5285, 0.0053, 0.4099], ["O", 0.0788, 0.7012, 0.2387], ["Sc", 0.4972, 0.8481, 0.7851], ["O", 0.2239, 0.5235, 0.3131], ["O", 0.8991, 0.1042, 0.8787], ["O", 0.3632, 0.5425, 0.412], ["Sc", 0.97, 0.0656, 0.4084], ["Sc", 0.2435, 0.2199, 0.489], ["Sc", 0.0838, 0.626, 0.4724], ["O", 0.0083, 0.5542, 0.8695], ["H", 0.595, 0.4945, 0.2381], ["H", 0.2137, 0.1247, 0.2264], ["H", 0.5626, 0.7144, 0.2208], ["H", 0.716, 0.9788, 0.2272], ["H", 0.2659, 0.6827, 0.8574], ["H", 0.1204, 0.3852, 0.888], ["H", 0.8509, 0.0036, 0.8854], ["H", 0.9917, 0.6128, 0.8949]]}, "definitions": "The barrier for holes is the channel's valence edge less the insulator's, and that for electrons is the insulator's conduction edge less the channel's. By our own rule, the glass's valence edge passes over one filled level for every 20 anions, which in oxides usually puts it 0.2 to 0.7 eV under the highest, and with nitrogen can put it further. Its conduction edge passes over up to as many empty levels that are spread over fewer than ten atoms.", "run_times": ["r²SCAN and HSE06 on the channel in our DFT code, 2 runs (3 to 12 atoms): 8 to 30 s each on 16 vCPUs (AMD EPYC, Intel Xeon).", "melt, quench and vibrations of the glass with PET-MAD, 6 runs (105 atoms): 959 to 2,937 s each on 4 vCPUs (AMD EPYC, Intel Xeon).", "r²SCAN relaxation of the glass in our DFT code, 6 runs (105 atoms): 75 to 466 s each on 16 vCPUs (AMD EPYC, Intel Xeon).", "levels of the glass in our DFT code, once with HSE06 and twice with dielectric-dependent PBE0, 6 runs (105 atoms): 253 to 497 s each on 16 vCPUs (AMD EPYC).", "melt and quench of the film with PET-MAD, 16 runs (127 atoms): 1,315 to 2,535 s each on 4 vCPUs (AMD EPYC, Intel Xeon).", "relaxation of the sheet on the film with PET-MAD and D3, 16 runs (163 atoms): 254 to 570 s each on 4 vCPUs (AMD EPYC, Intel Xeon).", "r²SCAN+rVV10 relaxation of the stack in our DFT code, 16 runs (163 atoms): 51 to 267 s each on 16 vCPUs (AMD EPYC, Intel Xeon)."]}